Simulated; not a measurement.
{"formula": "LaUZn2Sb2O2", "space_group": "P4mm", "property": "relaxed structure and formation energy", "method": {"name": "r²SCAN", "program": "dft", "known_error": "On compounds of Pa to Cm in our tests, with or without rVV10, it missed over 50 measured formation enthalpies by 0.07 to 0.08 eV per atom and 147 volumes by 2.2% on average. Its competing phases and elements may have used any of our builds. Put on one zero, their energies agreed within 0.13 meV per atom in nine of ten, but about one magnetic run in fifty ended in another state."}, "notes": ["A learned potential took the relaxation's first steps, and DFT finished it. No distortion of lower symmetry was looked for, except any that an order of spins or orbitals brings, so the crystal may be unstable against one.", "The values with spin–orbit coupling rest on a further run, with no atom moved and the spins started along c. All the others leave it out. With Pa to Cm we haven't tested the coupling's effect on the formation energy against measurement, and it can differ much between functionals and between programs.", "The hull is built from a list of measured and predicted phases of these elements, in the same method. Most of those were relaxed by a learned potential and then loosely by DFT, which in a few left the potential's cell as it was.", "In our tests the cohesive energies of Th to Cm missed by up to 1 eV per atom.", "A label such as Sb1 counts that element's sites, in the structure's order.", "Our list of phases has no other structure of this formula, so none was compared.", "A partly filled 5f shell has several states in r²SCAN, and a calculation can end in one that is up to 0.1 eV per atom above the lowest, with another gap and another ranking of the magnetic orders. In our tests, r²SCAN's volumes for metals with moments on uranium ran from 4% too small to 7% too large.", "The moments on uranium are the spins alone, without the orbital moment, which opposes the spin and is usually as large or larger. The real moments on uranium, and their order, may be quite different, and in many such metals they vanish.", "Uranium has no stable isotope, so this crystal is radioactive.", "r²SCAN can choose the wrong magnetic order, or give one to a crystal that really has none."], "caution": "Some of these results are doubtful; see the notes after them.", "structure": {"cell": {"a": 4.169, "c": 9.593}, "sites": [["La", "1a", 0, 0, 0], ["U", "1b", 0.5, 0.5, 0.2469], ["Zn", "2c", 0.5, 0, 0.6217], ["Sb", "1a", 0, 0, 0.4419], ["Sb", "1b", 0.5, 0.5, 0.8041], ["O", "2c", 0.5, 0, 0.1292]], "relaxed_in": "r²SCAN", "before_relaxation": {"source": "a calculated one from the Open Quantum Materials Database", "space_group": "P4mm", "cell": {"a": 4.207, "c": 9.572}, "sites": [["La", "1a", 0, 0, 0], ["U", "1b", 0.5, 0.5, 0.2447], ["Zn", "2c", 0.5, 0, 0.622], ["Sb", "1a", 0, 0, 0.4391], ["Sb", "1b", 0.5, 0.5, 0.8043], ["O", "2c", 0.5, 0, 0.1228]]}}, "values": {"formation_energy_eV_per_atom": -1.747, "energy_above_hull_meV_per_atom": 56, "cohesive_energy_eV_per_atom": 4.64, "band_gap_eV": 0.09, "gap_is_direct": false, "least_direct_gap_eV": 0.12, "density_g_per_cm3": 7.8, "volume_Å3_per_atom": 20.84, "magnetic_order": "antiferromagnetic", "kind_of_order_is_decided_in_this_method": false, "net_moment_μB_per_formula_unit": 0.0, "formation_energy_with_spin_orbit_eV_per_atom": -1.734, "band_gap_with_spin_orbit_eV": 0.0, "dimensions_of_bonding": 3, "is_polar": true, "nearest_neighbours_Å": {"U–O": 2.37, "La–O": 2.42, "Zn–Sb": 2.71}, "neighbours": {"La": "4 O at 2.42 Å, 4 Sb at 3.50 Å and 4 U at 3.78 Å", "U": "4 O at 2.37 Å, 4 Sb at 3.49 Å and 4 La at 3.78 Å", "Zn": "4 Sb (2 at 2.71 and 2 at 2.72 Å) and 4 Zn at 2.95 Å", "Sb1": "4 Zn at 2.71 Å and 4 U at 3.49 Å", "Sb2": "4 Zn at 2.72 Å and 4 La at 3.50 Å", "O": "2 U at 2.37 Å and 2 La at 2.42 Å [OU₂La₂ tetrahedron, angles 104 to 123°]"}, "lowest_mixture_of_other_formulas": [{"formula": "La2ZnSb4", "space_group": "P-4m2", "share_of_atoms": 0.389, "formation_energy_eV_per_atom": -0.941, "structure_is_from": "the Materials Project"}, {"formula": "UO2", "space_group": "Cmce", "share_of_atoms": 0.375, "formation_energy_eV_per_atom": -3.691, "structure_is_from": "our own calculations"}, {"formula": "LaZn13", "space_group": "Fm-3c", "share_of_atoms": 0.194, "formation_energy_eV_per_atom": -0.249, "structure_is_from": "the Materials Project"}, {"formula": "ZnSb2", "space_group": "P2_1/c", "share_of_atoms": 0.042, "formation_energy_eV_per_atom": -0.097, "structure_is_by_analogy": true}], "energy_above_that_mixture_meV_per_atom": 56}, "notes_on_the_results": {"notes": ["Through its 4 O, La shares edges with 4 U, and corners with 4 La (La–O–La 119°). Through its 4 O, U shares edges with 4 La, and corners with 4 U (U–O–U 123°). That count leaves out Zn and Sb.", "The formation energy is relative to double hcp La, α-U, hcp Zn, rhombohedral Sb and O₂ molecules.", "The magnetic order is undecided, since the lowest states are too close to rank with confidence.", "In its magnetic order, a distortion shifts atoms by up to 0.03 Å, which is averaged out in the structure that is given. Before that averaging, U has 4 O (3 at 2.36 and 1 at 2.39 Å).", "Its gap is called direct or indirect in the zone of the magnetic cell, which is 4 times as large as the crystal's primitive cell and folds its bands. r²SCAN puts the filled 5f levels of uranium too high and the empty ones too low, so the real gap may be much wider than r²SCAN's.", "With spin–orbit coupling any gap is at most 0.05 eV."]}, "run_times": {"relaxation_and_ground_state": ["The learned potential PET-OMat, first guess at the structure, which DFT may not use (8 atoms): 12 s on 4 vCPUs (AMD EPYC).", "r²SCAN single point, 11 runs (spin-polarised): from 40 s (8 atoms, 64 k-points) to 2.0 min (16 atoms, 98 k-points, light settings) on 4 vCPUs (Intel Xeon), summing to 12 min.", "r²SCAN single point, 7 runs (spin-polarised): from 15 s (16 atoms, 108 k-points, light settings) to 6.5 min (32 atoms, 108 k-points, light settings) on 16 vCPUs, summing to 17 min.", "r²SCAN relaxation, 3 runs (spin-polarised): from 85 s (8 atoms, 256 k-points, 8 steps) to 28 min (32 atoms, 160 k-points, 7 steps) on 16 vCPUs (AMD EPYC), summing to 43 min.", "r²SCAN single point (8 atoms, 196 k-points, light settings): 19 s on 4 vCPUs (Intel Xeon).", "r²SCAN single point with band energies, 6 runs (32 atoms, spin-polarised): from 2.6 min (45 k-points, bands at 10 k-points) to 10 min (160 k-points, bands at 7 k-points) on 16 vCPUs, summing to 34 min.", "r²SCAN+SOC single point with band energies (32 atoms, 45 k-points, bands at 10 k-points): 2.3 min on 16 vCPUs (AMD EPYC).", "Together these used 26 vCPU-hours."]}}